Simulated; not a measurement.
{"formula": "InGa3N4", "space_group": "P-43m", "property": "Pockels effect", "method": {"name": "r²SCAN perturbation theory for χ⁽²⁾, the Raman tensors, the Born charges and the vibrations at Γ, in a clamped cell at 0 K and at low optical frequency", "program": "The DFT code, with our own scripts for combining those by Veithen, Gonze and Ghosez's formula", "known_error": "In our tests on three crystals whose gaps in r²SCAN are under 1.5 eV, CdSe's r was 0.9 times the measured one, GaAs's 1.4 times, and CuCl's had the wrong sign."}, "notes": ["r is in Voigt's notation, with x, y and z along a, b and c. Symmetry gives the entries that aren't listed, and all change sign in the inverted crystal.", "Each largest value is over all polarisations of the light and directions of the field. The field's sense, which isn't given, is the one that makes r positive, and its parts' signs follow that.", "A field E changes the refractive index n by −n³rE/2.", "A direction in square brackets is a lattice vector's.", "The remaining notes are on the crystal's structure and ground state.", "The gap in r²SCAN is typically 20 to 30% too narrow, by our tests."], "values": {"largest_r_pm_per_V": 0.93, "largest_n3r_pm_per_V": 14.2, "largest_n3r_over_the_permittivity_along_the_field_pm_per_V": 1.3, "of_the_largest_r": {"light_polarised": "along [111]", "field": "along [111]", "electrons_part_pm_per_V": -0.18, "ions_part_pm_per_V": 1.12, "clamped_permittivity_along_the_field": 11.0, "vibrations_that_give_most": [{"frequency_cm-1": 516, "part_pm_per_V": 1.13, "kinetic_energy": "84% on N and 15% on Ga"}]}, "r_pm_per_V": {"r41": 0.81}, "electrons_parts_pm_per_V": {"r41": -0.16}, "ions_parts_pm_per_V": {"r41": 0.97}, "refractive_index": 2.48}, "structure": {"cell": {"a": 4.623}, "sites": [["In", "1a", 0, 0, 0], ["Ga", "3c", 0, 0.5, 0.5], ["N", "4e", 0.2645, 0.2645, 0.2645]], "relaxed_in": "r²SCAN", "starting_structure": "a calculated one from the Alexandria database"}, "ground_state": {"method": "r²SCAN", "program": "dft", "energy_above_hull_meV_per_atom": 55, "magnetic_order": "none"}, "notes_on_the_results": {"notes": ["The electrons' response keeps r²SCAN's own gap, which is about 1.4 eV on its k-mesh, though a mesh can miss the band edges. The cell is clamped, as above its acoustic resonances, so the part that a piezoelectric strain adds is left out.", "The product n³r is largest for about the same light and field as r.", "The ratio of n³r to the clamped permittivity along the field is largest for about the same light and field as r."]}, "run_times": {"this_property": ["r²SCAN DFPT Raman tensors and χ⁽²⁾ with their ground state (8 atoms, 5×5×5 k-mesh, 9×9×9 k-mesh for the density and further k-points of its own for the field's response): 80 s on 16 vCPUs (AMD EPYC).", "r²SCAN DFPT Γ-point phonons, permittivity and Born charges with their ground state (8 atoms, 256 k-points, further k-points of its own for the field's response): 55 s on 4 vCPUs (Intel Xeon 6975P-C).", "Together these used 25 vCPU-minutes."]}}